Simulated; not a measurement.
{"formula": "Pb0.233La0.767Se", "space_group": "Fm-3m", "property": "random alloy", "of": {"alloy": "Pb1-xLaxSe", "x": 0.767}, "method": {"name": "r²SCAN+rVV10 on a special quasirandom cell of 60 atoms, at 0 K and without the entropy of mixing", "program": "The DFT code, and icet 4.0 for the arrangement", "known_error": "We have no test on such alloys, and in our tests on eight alloys of two metals, the mixing energy missed the measured or fitted one by 17 meV per atom on average, and by 48 in Cu–Au."}, "notes": ["Pb and La differ by an odd number of valence electrons. The cell has no spin and no defect to compensate that, where a real alloy may trap or compensate its carriers.", "Neither end member was found to have moments, and the cell was calculated without spin.", "The distances are means over each shared site's 6 nearest atoms.", "The formation energy is relative to double hcp La, fcc Pb and trigonal Se.", "Our list of phases has no other structure of this formula, so none was compared."], "values": {"mixing_energy_meV_per_atom": 50.5, "interaction_parameter_eV_per_shared_site": 0.564, "formation_energy_eV_per_atom": -1.849, "density_g_per_cm3": 6.81, "volume_Å3_per_atom": 28.52, "volume_above_vegards_law_percent": 0.8, "mean_nearest_neighbour_distances_Å": {"Pb–Se": 3.06, "La–Se": 3.06}}, "structure": {"cell": {"a": 6.11}, "sites": [[{"Pb": 0.233, "La": 0.767}, "4a", 0, 0, 0], ["Se", "4b", 0.5, 0.5, 0.5]], "relaxed_in": "r²SCAN+rVV10", "starting_structure": "one between the relaxed PbSe and LaSe, both begun in the structure of PbSe, which is a measured one from the Crystallography Open Database"}, "ground_state": {"method": "r²SCAN+rVV10", "program": "dft", "energy_above_hull_meV_per_atom": 223}, "notes_on_the_results": {"notes": ["The cell has no gap in r²SCAN+rVV10, so HSE06 wasn't run.", "Among measured and predicted phases the hull is of La2Se3 (Pnma), LaPb3 (Pm-3m) and LaSe (Fm-3m), and lies 173 meV per atom below the end members in this structure, from which the mixing energy is taken.", "The mixing energy takes the end members on the cell's own k-points, and would be 51.0 meV per atom with them on their usual meshes. In our tests on small cells of metals, the k-points left errors of up to 4 meV per atom in the mixing energy.", "The structure is the supercell's average, in PbSe's symmetry, and the atoms lie up to 0.13 Å from its sites. A learned potential took the relaxation's first steps, and DFT finished it."]}, "run_times": {"this_property": ["r²SCAN+rVV10 single point, 10 runs (2 atoms): from 3 s (6×6×6 k-mesh, spin-polarised) to 20 s (1,920 k-points) on 4 vCPUs (AMD EPYC), summing to 73 s.", "r²SCAN+rVV10 single point (60 atoms, 4×4×4 k-mesh): 7.4 min on 16 vCPUs (AMD EPYC).", "r²SCAN+rVV10 relaxation, 6 runs (2 atoms): from 7 s (9×9×9 k-mesh, 2 steps) to 13 s (7×7×7 k-mesh, spin-polarised, 8 steps) on 4 vCPUs (AMD EPYC), summing to 57 s.", "r²SCAN+rVV10 relaxation (60 atoms, 3×3×3 k-mesh, 6 steps): 5.6 min on 16 vCPUs (AMD EPYC).", "r²SCAN+rVV10 single point with band energies, 3 runs (2 atoms): from 3 s (7×7×7 k-mesh, bands at 73 k-points) to 6 s (9×9×9 k-mesh, bands at 132 k-points) on 4 vCPUs, summing to 12 s.", "r²SCAN+rVV10+SOC single point with band energies (2 atoms, 6×6×6 k-mesh, bands at 6 k-points): 4 s on 4 vCPUs (AMD EPYC 9R45).", "The learned potential PET-MAD, first guess at the structure, which DFT may not use (2 atoms): 12 s on 4 vCPUs (AMD EPYC).", "The learned potential PET-MAD, relaxations of the shaken end members, with the choice of their supercell (60 atoms): 30 s on 4 vCPUs (AMD EPYC).", "icet and the learned potential PET-MAD, search for a special quasirandom structure, and its relaxation to start DFT from (60 atoms): 45 s on 4 vCPUs (AMD EPYC).", "Together these used 3.7 vCPU-hours.", "Of these, the runs added for a random alloy's supercell (methods run: r²SCAN+rVV10, a learned potential) used 3.7 vCPU-hours.", "A calculation may also rest on runs that weren't added for it.", "Its runs, timed or not, include those on its pure end members."]}}